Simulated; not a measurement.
{"property": "XPS core-level shifts at a defect", "host": "hexagonal La₂O₃", "formula": "La2O3", "space_group": "P-3m1", "defect": "a vacancy of O", "symbol": "v_O(0)", "charge": 0, "series": ["Core-level shifts of the host's atoms around native defects in hexagonal La₂O₃"], "method": "Every value is calculated by DFT, and not measured, in the plane-wave PAW program VASP 6.6.1. The cell has 120 sites, on a lattice from r²SCAN in our DFT code, with one mean-value k-point, a cutoff of 410 eV and the PAW files La and O. The start is the lowest state of this charge in an earlier search of many sites, shapes and spins, in r²SCAN and HSE06. Its relaxation is in the meta-GGA r²SCAN, as a closed shell. That state's bonds, charges and core levels are used to choose at most three atoms, within 5.5 Å of the defect. On that structure, r²SCAN, the screened hybrid HSE06 and the GGA PBEsol give each one's binding energy as the difference of two total energies (ΔSCF), without and with a whole core hole. Its electron leaves the cell, the valence electrons relax, and the atoms and the other core electrons are held. The hole has no spin, and there is no spin–orbit coupling. Such an energy holds a constant of the PAW file, so only its shift is given, from a reference in the same supercell. Our own code aligns each cell with the perfect one by its far atoms' core levels, and takes out the potential of a charged defect's images, as Kumagai and Oba's point charges (Phys. Rev. B 89, 195205) in the crystal's calculated static permittivity. Bader charges are from critic2, with the smooth valence density summed in the whole density's basins, so they can differ from all-electron ones. The warm-ups start from neutral atoms' density, which in a charged cell draws a harmless warning from VASP's mixer (BRMIX).", "definitions": "A positive shift is to a higher binding energy. It's that between two peaks of one sample, with one Fermi level, in the limit of few defects. A defect that moves the Fermi level also moves all the peaks together, which isn't counted. A charged defect's own potential is counted, with no screening by free carriers or by a nearby defect of the other sign. The initial-state part is from the Kohn–Sham core level in the ground state, and the screening part is the rest, which is negative where the electrons screen the hole better than at the reference. The final state is the one that an SCF with a closed shell reached, and there are no satellites, widths or intensities. Few atoms lie beside a dilute defect, so a shift doesn't show that its peak could be seen. A small v is a vacancy.", "lab_check": "This method missed its lab check, whose mark was a mean miss of 25%. On 36 shifts of a host's atom with one or two known bonds changed, r²SCAN's mean miss was 0.63 eV, or 56% of the measured shifts' mean size (59% in HSE06 and 52% in PBEsol). Of the 34 that were measured at 0.3 eV or more, it gave 33 the right sign and 1 almost no shift, but it gave the smaller shift of Si–H in silicon the wrong sign. All are lines of O, C, Si, Ge or As, so no metal's line was checked, and none was measured at a lone defect in a bulk crystal. They are of the same bond at a surface, at an interface or in a film, where its strain, screening and charge differ. Our shift was too large in 13 of the 14 where our defect was charged (mostly O–H), and too small in 15 of the 22 where it was neutral. On 6 shifts between two forms of a guest, mostly in heavily doped or implanted samples, r²SCAN's mean miss was 2.55 eV (89%), with every sign right. Most of that miss is from two shifts in SiO₂ between forms of opposite charge, which it made about 2.5 times too large.", "known_error": "In our tests in r²SCAN, a cell about twice as large moved 35 shifts at 16 charged defects by a mean 0.02 eV (1.5% of their mean size) and at most 0.08, and 12 shifts at 6 neutral ones by a mean 0.04 eV (6%) and at most 0.15, at a deep defect in silicon. A cutoff of 600 eV with harder PAW files for the light elements moved 20 shifts by a mean 0.01 eV (0.7%). Like atoms' core levels in the perfect cells differ by up to 0.04 eV, and mostly by under 0.01, so a shift of under 0.1 eV means little. Searching 61 defects again, with three times the random moves, found a lower state at 7 of their 183 stable charges (4%).", "notes": ["In r²SCAN 0.48 electrons lie in Bader basins with no nucleus, in the vacancy or in bonds, and no atom's charge counts them."], "lines": [{"line": "O 1s", "atom": "O17", "which": "of the O at and around the defect, the one with the largest initial-state shift, which is on or near a site of its own, 5.1 Å from the nearest part of the defect", "neighbours_in_r²SCAN": "4 La at 2.34 to 2.44 Å", "Bader_charge_in_r²SCAN_e": -1.36, "against": "the line of O on the same kind of site in the perfect crystal", "shift_eV": {"r²SCAN": 0.04, "HSE06": 0.04, "PBEsol": 0.04}, "shift_from_the_mean_line_of_all_its_sites_eV": {"r²SCAN": 0.17, "HSE06": 0.17, "PBEsol": 0.17}, "agreement_between_methods": "The three methods agree that it's within 0.1 eV of zero. They span 0.00 eV.", "parts_in_r²SCAN_eV": {"initial_state": 0.06, "screening": -0.02}, "alignment_and_images_included_in_r²SCAN_eV": -0.02, "reference_sites_in_r²SCAN": [{"share": 0.33, "neighbours": "6 La at 2.73 Å", "Bader_charge_e": -1.44, "shift_from_the_mean_eV": -0.26}, {"is_this_atom's": true, "share": 0.67, "neighbours": "4 La at 2.37 to 2.45 Å", "Bader_charge_e": -1.36, "shift_from_the_mean_eV": 0.13}]}], "structure_in_r²SCAN": {"shape": "A 6-fold site of O is empty. The empty site of O is of kind 1 of 2, which has 6 La at 2.73 Å in the perfect crystal.", "largest_force_eV_per_Å": 0.02, "triplet_above_the_closed_shell_at_this_structure_and_k_point_eV": 0.9, "nearest_and_most_shifted_atoms": {"columns": "atom, x, y and z (Å from the defect's middle), Bader charge (e), and initial-state shift (eV; La 3d and O 1s) from its own site in the perfect crystal, or for one of the defect's own atoms from its reference", "rows": ["La1 -2.010 1.160 -1.554 +1.94 -0.12", "La2 2.011 -1.160 1.553 +1.94 -0.12", "La3 2.011 1.160 -1.553 +1.94 -0.12", "La4 -2.011 -1.160 1.553 +1.94 -0.11", "La5 0.000 2.326 1.557 +1.94 -0.11", "La6 0.000 -2.326 -1.558 +1.94 -0.11", "O7 0.001 -2.252 2.182 -1.38 +0.01", "O8 1.950 1.129 2.180 -1.38 +0.02", "O9 -1.950 1.128 2.182 -1.38 +0.02", "O10 1.950 -1.129 -2.182 -1.38 +0.02", "O11 0.000 2.252 -2.183 -1.38 +0.02", "O12 -1.950 -1.129 -2.181 -1.38 +0.02", "O13 -3.948 0.000 0.001 -1.44 +0.00", "O14 3.950 0.000 -0.002 -1.44 +0.00", "O15 -1.970 3.427 0.001 -1.44 +0.00", "O16 1.970 3.428 -0.003 -1.44 +0.01", "O17 0.000 4.579 2.196 -1.36 +0.06", "O18 0.000 -4.580 -2.196 -1.36 +0.06"]}, "primitive_cell_Å": ["3.9352 0.0000 0.0000", "-1.9676 3.4080 0.0000", "0.0000 0.0000 6.1270"], "supercell_matrix": [[2, 4, 0], [2, -2, 0], [-1, -2, -2]], "nearest_image_Å": 13.6}, "run_times": ["r²SCAN relaxation in VASP, with core levels and a triplet's single point (119 atoms): 3,849 s on 16 vCPUs (AMD EPYC).", "r²SCAN relaxation of the perfect cell in VASP, with core levels (120 atoms): 1,021 s on 16 vCPUs (AMD EPYC).", "r²SCAN single points without a core hole and with each, in VASP, from a semilocal warm-up, 2 runs (119 to 120 atoms): 1,638 to 2,306 s each on 16 vCPUs (AMD EPYC).", "HSE06 single point without a core hole, in VASP, from a semilocal warm-up, 2 runs (119 to 120 atoms): 1,189 to 1,659 s each on 16 vCPUs (AMD EPYC, Intel Xeon).", "HSE06 single point with a core hole, in VASP, from a semilocal warm-up, 3 runs (119 to 120 atoms): 1,027 to 1,683 s each on 16 vCPUs (AMD EPYC, Intel Xeon).", "PBEsol single points without a core hole and with each, in VASP, from a semilocal warm-up, 2 runs (119 to 120 atoms): 323 to 1,007 s each on 16 vCPUs (AMD EPYC).", "PBEsol single point without a core hole, in VASP, from a semilocal warm-up (120 atoms): 292 s on 16 vCPUs (AMD EPYC).", "r²SCAN single point in VASP, and its Bader charges in critic2, 2 runs (119 to 120 atoms): 481 to 581 s each on 16 vCPUs (AMD EPYC)."]}